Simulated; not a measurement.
{"formula": "NiCu2", "space_group": "Pnma", "property": "plasma frequency and Fermi velocity", "method": {"name": "r²SCAN", "program": "The DFT code and BoltzTraP2 26.3.1", "known_error": "In our tests on 28 metals, its plasma frequencies missed the measured ones by 13% in the median and were mostly too high, most of all in the magnets Fe and FeSn, at 1.7 and 2.6 times the measured."}, "notes": ["BoltzTraP2 interpolated the bands from 1760 irreducible k-points. The sums over the Fermi surface are at 300 K, without spin–orbit coupling. The plasma frequency is Drude's, unscreened. All electrons are taken to have one mean free path λ, which isn't calculated. Correlations that make electrons heavier are left out."], "caution": "The crystal's structure or ground state is in some doubt; see the notes after the results.", "structure": {"cell": {"a": 4.988, "b": 3.553, "c": 7.47}, "sites": [["Ni", "4c", 0.1237, 0.25, 0.0811], ["Cu", "4c", 0.1229, 0.25, 0.7512], ["Cu", "4c", 0.1258, 0.25, 0.416]], "relaxed_in": "r²SCAN", "starting_structure": "a calculated one from the Alexandria database"}, "values": {"plasma_frequency_eV": 4.64, "rms_fermi_velocity_1e5_m_per_s": 4.25, "resistivity_times_mean_free_path_1e-16_ohm_m2": 10.9, "lowest_plasma_frequency_eV": 4.2, "highest_plasma_frequency_eV": 5.1, "resistivity_times_mean_free_path_along_best_axis_1e-16_ohm_m2": 9.17, "resistivity_times_mean_free_path_along_worst_axis_1e-16_ohm_m2": 13.0}, "ground_state": {"method": "r²SCAN", "program": "dft", "energy_above_hull_meV_per_atom": 39, "magnetic_order": "none"}, "notes_on_the_results": {"notes": ["The plasma frequency is 5.10 eV along a, 4.58 along c and 4.20 along b, with a root mean square of 4.64. On their own k-mesh, these sums have 0.50 states per eV and atom at the Fermi level.", "The resistivity times λ is 9.17 × 10⁻¹⁶ Ω m² along a, 11.3 along c and 13.0 along b, with a harmonic mean of 10.9.", "The remaining notes are on the crystal's structure and ground state.", "Another structure of this formula, one from Alexandria in space group P-3m1, lies 18 meV per atom below the crystal."]}, "run_times": {"this_property": ["r²SCAN single point with band energies, 9 runs (12 atoms, 336 k-points): from 6 s (bands at 108 k-points) to 24 s (bands at 586 k-points) on 16 vCPUs, summing to 2.2 min.", "BoltzTraP2, band interpolation and Boltzmann transport, 4 runs (12 atoms, 11 bands): from 13 s (108 irreducible k-points) to 24 s (1,760 irreducible k-points) on 4 vCPUs (Intel Xeon), summing to 64 s.", "Together these used 39 vCPU-minutes."]}}